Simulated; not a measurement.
{"material": "amorphous Si oxynitride with 76% N", "nominal_atomic_percent": {"N": 44.97, "O": 14.2, "Si": 40.83}, "how_its_cells_were_made": "The learned potential PET-MAD-S 1.6 cooled 6 melts of about 98 atoms (starting temperature 4000 to 4300 K) at 87 to 94 K/ps, with its pressure corrected to DFT's, to 45% of their starting temperature, and then to 300 K in a few ps. VASP, in r²SCAN+rVV10 without spin, then relaxed each glass's atoms and volume at 0 K. Springs kept the hot anions from pairing. So fast a quench leaves more disorder than a real glass has, and the composition may really crystallise or unmix.", "cell": "Number 6 of 6. One cell's values scatter about the glass's.", "atoms_in_the_cell": {"N": 44, "O": 14, "Si": 40}, "structure": {"method": "A learned potential's quench, last relaxed in r²SCAN+rVV10 by our DFT code.", "cubic_cell_side_angstrom": 10.285, "positions_angstrom": {"N": [[0.7, 1.35, 8.15], [2.65, 1.73, 1.54], [4.53, 1.92, 7.47], [8.48, 5.21, 7.05], [9.43, 5.47, 2.04], [5.87, 4.91, 1.33], [6.85, 1.31, 9.14], [8.99, 9.8, 9.33], [7.33, 1.21, 4.17], [4.21, 0.12, 9.66], [2.98, 9.14, 1.42], [0.7, 5.61, 5.51], [1.53, 3.96, 9.76], [2.11, 7.99, 5.76], [0.62, 0.17, 0.41], [5.07, 7.27, 5.2], [8.29, 0.12, 6.76], [4.91, 5.0, 3.75], [5.11, 0.58, 1.99], [1.21, 3.46, 7.09], [9.64, 8.36, 1.65], [1.54, 6.65, 0.65], [0.07, 2.81, 2.41], [4.63, 2.79, 10.28], [1.81, 6.21, 8.04], [0.94, 0.14, 3.08], [7.71, 4.11, 3.23], [7.25, 8.09, 5.72], [6.97, 4.15, 8.85], [5.23, 6.79, 7.78], [9.66, 5.98, 9.5], [1.55, 9.08, 8.38], [9.27, 3.24, 8.9], [6.44, 8.87, 8.21], [0.8, 7.45, 3.31], [6.33, 9.33, 3.46], [9.08, 9.32, 4.28], [10.0, 1.71, 5.29], [4.08, 5.06, 9.36], [9.77, 7.77, 6.71], [2.93, 4.25, 1.71], [3.72, 7.81, 9.4], [6.9, 6.88, 2.85], [3.46, 5.25, 6.45]], "O": [[4.62, 0.74, 4.9], [3.93, 9.6, 7.11], [8.03, 3.0, 0.88], [7.59, 2.69, 6.46], [6.3, 6.5, 10.04], [5.23, 2.71, 2.81], [2.31, 1.08, 5.98], [8.66, 6.29, 4.62], [4.12, 6.74, 1.69], [5.67, 8.44, 0.72], [1.93, 2.63, 3.91], [8.36, 0.23, 1.81], [5.99, 4.71, 6.03], [2.64, 5.91, 3.83]], "Si": [[6.37, 7.85, 4.24], [1.21, 7.9, 7.13], [1.83, 3.05, 2.32], [3.29, 9.34, 8.59], [8.76, 4.9, 8.7], [4.36, 2.03, 1.57], [4.58, 9.71, 0.94], [1.0, 5.72, 9.56], [7.14, 4.15, 6.92], [1.01, 1.85, 6.51], [2.93, 7.61, 0.69], [5.56, 7.77, 9.2], [8.96, 3.74, 2.04], [0.52, 1.71, 3.78], [8.7, 8.91, 5.95], [7.81, 2.67, 9.57], [9.35, 9.74, 0.74], [8.26, 1.46, 5.63], [1.85, 0.2, 1.59], [7.6, 10.17, 8.36], [5.04, 1.53, 8.98], [1.61, 6.87, 4.66], [1.79, 4.97, 6.63], [0.41, 10.22, 9.01], [8.19, 5.77, 3.2], [5.68, 4.73, 9.92], [9.45, 6.18, 6.02], [3.64, 5.42, 2.73], [6.05, 4.11, 2.84], [5.9, 7.89, 6.71], [5.93, 6.7, 1.43], [0.05, 8.95, 3.22], [0.64, 2.98, 8.65], [3.68, 6.07, 8.0], [5.67, 0.62, 3.7], [7.88, 10.09, 3.33], [3.89, 0.85, 6.38], [0.18, 6.85, 1.78], [4.76, 5.58, 5.36], [3.19, 3.91, 10.25]]}}, "density": {"method": "The volume that VASP's r²SCAN+rVV10 gave after the learned potential's quench.", "known_error": "It was 4% from the measured density (root mean square) in 45 oxide glasses and dense films.", "g_per_cm3": 3.0}, "thermal_conductivity": {"method": "Calculated by the harmonic theory of Allen and Feldman, in r²SCAN+rVV10 without spin, by our plane-wave PAW DFT code. That relaxed the cell's atoms again at its volume, to 0.003 eV/Å, and found its force constants by perturbation theory, at 500 eV and Γ. They were interpolated to 4×4×4 wavevectors, with the long-ranged forces of the Born charges. A mode's diffusivity sums its couplings to the others by the heat flux, and we gave that sum's delta function a Gaussian's standard deviation of 1.9 meV, which is four spacings of the lower half of the modes. The modes have Bose–Einstein statistics, and the structure is frozen at every temperature. Anharmonicity, the long free paths of sound waves, any electrons' heat and a film's interfaces are left out.", "known_error": "It usually reads low, and it failed its check on films. For about 55 bulk oxide glasses at room temperature, it gave a median 0.8 of the measured value, and 0.65 to 1.1 for eight in ten. About a quarter of those were measured as diffusivities, which we multiplied by our own heat capacities. For 19 oxide and nitride films the median was 0.8 too, but that range was 0.5 to 1.6, and it predicted the changes between one laboratory's films no better than assuming none. In–Zn and In–Ga–Zn oxides read 0.45 to 0.75, and no oxide of Hf or Zr could be checked. Other temperatures are nearly unchecked, and the cold values can be much lower still, as Si₃N₄'s was at 100 K.", "cautions": ["Some of these results are doubtful; see the notes after them."], "at_300_k_w_per_m_k": 1.37, "along_x_y_and_z_at_300_k_w_per_m_k": [1.34, 1.26, 1.5], "by_temperature_w_per_m_k": {"100 K": 0.478, "150 K": 0.789, "200 K": 1.04, "250 K": 1.22, "300 K": 1.37, "400 K": 1.56, "500 K": 1.68, "600 K": 1.75}, "notes_on_the_results": {"cautions": ["In this cell, halving or doubling the Gaussian changes the value at 100 K by 16%."]}}, "dielectric_response": {"method": "Perturbation theory in r²SCAN+rVV10 by our DFT code, on a shifted 2×2×2 mesh, with the ions' part from the harmonic modes at Γ. One soft mode can dominate that part in a cell.", "known_error": "These weren't themselves checked against measurements. In 356 oxide cells both constants were a median 2% above those of a method in VASP, whose static constant erred by about 25% against measured oxides. That one was 1.6 to 1.8 times too high for five of nine films with much La or Zr, and only 0.4 to 0.6 of the four highest measured constants, those of Nb₂O₅, SrTa₂O₆, LaLuO₃ and a bismuth borate.", "electronic_dielectric_constant": 3.73, "static_dielectric_constant": 8.54, "mean_born_charges_e": {"N": -2.36, "O": -2.05, "Si": 3.31}}, "run_times": ["r²SCAN+rVV10 relaxation, perturbation theory with a field and Allen–Feldman sums in our DFT code (98 atoms): 327 s on 16 vCPUs (AMD EPYC)."]}